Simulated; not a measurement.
{"formula": "Ge4Te3Se", "space_group": "R3m", "property": "core-level shift in X-ray photoemission", "of": {"line": "Te 3d", "reference": "NiTe₂, in space group 164"}, "method": {"name": "r²SCAN without spin–orbit coupling, with a core electron taken out of one atom in a supercell of 32 atoms, and the valence electrons relaxed (ΔSCF). Our own script subtracts the reference crystal's result", "program": "VASP 6.6.1, with our DFT code and pydefect 0.10.1 for a charged supercell's images", "known_error": "In our tests on 31 lines of mostly covalent crystals with a gap and no oxygen or halogen, it missed the measured shifts by 0.3 eV on average, usually too high, and by about 0.9 in diamond, AlN and ZnS, while in ionic oxides most shifts were about 1 eV too high."}, "notes": ["The hole leaves the supercell charged. The screening part includes a correction of +0.06 eV for its periodic images, with the electrons' permittivity of 31.3 to 38.4 that our DFT code gives in r²SCAN.", "Counted from the valence band's top, as the known error's measurements of such crystals are too, a shift tells as much of that top as of the atom's charge. Counted from the Fermi level, as most spectra are, the line would lie higher by up to that top's real distance from the conduction band. The top is r²SCAN's, whose error differs between kinds of state, so a small shift between two crystals with unlike tops may be the functional's.", "If the valence band's top is mainly of the p states of Te, spin–orbit coupling would raise it, and the shift with it, by tenths of an eV.", "A positive shift is a higher binding energy than the reference's. The initial-state part is from the level's depth in the ground state, and the screening part is positive where the hole is screened less well than in the reference. Satellites, vibrations and surfaces are left out.", "The level's depth is from the crystal's own cell, and the screening part from two runs of the supercell with the same settings, with the hole and without. There the hole's atom is a species of its own, and the others may have softer PAW files.", "The reference was calculated at its measured structure.", "The remaining notes are on the crystal's structure and ground state.", "The ground state's two gaps alone don't show whether spin–orbit coupling has inverted the bands."], "caution": "The crystal's structure or ground state is in some doubt; see the notes after the results.", "values": {"binding_energy_from_the_valence_band_top_eV": 572.73, "binding_energy_shift_eV": 0.11, "initial_state_part_eV": -0.28, "screening_part_eV": 0.4, "counted_from": "the valence band's top", "reference_counted_from": "the Fermi level"}, "structure": {"cell": {"a": 8.236, "c": 10.785}, "sites": [["Ge", "3a", 0, 0, 0], ["Ge", "9b", 0.1575, 0.8425, 0.3335], ["Te", "9b", 0.1664, 0.8336, 0.802], ["Se", "3a", 0, 0, 0.4559]], "relaxed_in": "r²SCAN+rVV10", "starting_structure": "an ordered model of a disordered alloy, made by putting other elements into a structure from the Materials Project or the Crystallography Open Database and relaxing it with the learned potential PET-OMat"}, "ground_state": {"method": "r²SCAN+rVV10", "program": "our DFT code", "energy_above_hull_meV_per_atom": 47, "magnetic_order": "none"}, "notes_on_the_results": {"notes": ["The remaining notes are on the crystal's structure and ground state.", "In r²SCAN+rVV10, a gap as narrow as this crystal's is often half the real one, or less."]}, "run_times": {"this_property": ["Our DFT code, r²SCAN DFPT permittivity and Born charges with their ground state (8 atoms, 175 k-points, 275-point k-mesh for the density and further k-points of its own for the field's response): 2.6 min on 16 vCPUs (AMD EPYC).", "pydefect, image-charge correction: 2 s on 4 vCPUs (AMD EPYC).", "Its runs, timed or not, include those on its reference."]}}